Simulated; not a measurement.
{"material": "amorphous Si₃N₄", "defect": "Pb in place of Si", "method": "These results are calculated by density functional theory, in the hybrid HSE06 unless a key names another functional. The film is modelled by 6 periodic cells, with no surface, which were chosen from 32 for a low energy, a wide gap and few dangling bonds. First learned NEP potentials quenched them from the melt at about 20 K/ps and a chosen density, with springs against gas molecules, and the learned PET-MAD-S 1.6 annealed those. r²SCAN then aged each by keeping whichever of over 100 local disturbances lowered it, and r²SCAN+rVV10 relaxed it to zero stress. Plain r²SCAN then relaxed its atoms once more. Each site is a random Si atom of a cell. The film only relaxes about the defect, and isn't melted or annealed with it, so an impurity that was there during growth may be bonded otherwise. Our plane-wave PAW DFT code relaxed each charge at fixed volume and spin, first in r²SCAN (500 eV) from distorted starts and from the neighbouring charges' structures, and then in HSE06 (450 eV) from the best of those, at Γ. Spin–orbit coupling and zero-point motion are left out. Charged cells have Kumagai and Oba's correction, and vertical levels that of Gake et al., both in our own code, with the film's dielectric constants from perturbation theory in r²SCAN, at Γ in one to three of its cells.", "known_error": "In our tests, mostly on vacancies, H and main-group guests in oxides and nitrides, a site's thermodynamic level in HSE06 moved by 0.05 eV in VASP at the same structures (root mean square), by 0.2 in a cell four times as large, and by 0.2 with 60% more starts, which moved a mean of six sites by 0.1. Most hardly moved, and a few by 1 eV or more. Those starts moved HSE06's vertical levels by 0.4 eV, and formation energies in both HSE06 and r²SCAN by 0.2, apart from two sites in Si₃N₄. Where we compared them, HSE06's gaps of such cells lay from about 1.5 eV under measured ones (SiO₂ and AlN) to about 1 over (Nb₂O₅), so whether a level near an edge is in a real film's gap isn't settled.", "check_against_measurements": "We found no measured level of an identified defect in an amorphous nitride. In HSE06, eleven vertical levels in amorphous oxides were 0.9 eV from measured absorption, photoemission and detrapping energies (root mean square), which misses our bar of 0.6, though an absorption also has the attraction that these leave out. The error in a change was 1.2 eV, against 2.1 for predicting none. HSE06's thermodynamic levels in two silicate glasses failed against redox potentials in melts: under 80% of pairs were in order, and changes were worse than predicting none. A melt compensates each charge and these cells don't, and the errors follow the defect's charge, by about 1 eV for each unit.", "definitions": "A level is the Fermi level at which two relaxed charges are equal in energy, whatever barrier lies between them. A vertical level keeps the atoms of its first charge, and has no attraction between electron and hole. Each method's edges are its own highest filled and lowest empty levels of the same cell with nothing added. They can be tail states, and they and the film's own traps can lie on the miscoordinated atoms that a fast quench leaves. U is the level at which a charge gains an electron less that at which it loses one. It is given only at sites where every carrier is on or beside the defect, and the spin on the Pb changes in both steps with no bond between anions made or broken, so its mean needn't be the difference of the mean levels. A carrier counts as spread if under about half of it lies in a sphere of 15 atoms' volume. So small a cell can't hold a shallow, hydrogen-like state. A state with no unpaired electron is spin-restricted. Each method has its own state of each charge, which is the lowest that it found, except that one with a spread carrier has to be 0.7 eV lower to count, and one with a carrier trapped elsewhere 0.5 eV. Charges that weren't tried can be lower, as the film itself can trap further carriers. A bond is any contact within 0.45 Å of the covalent radii's sum that no third atom bridges at over 80°. Formation energies have the Fermi level at the method's own valence edge, and exchange atoms with fcc Pb and Si. They leave out what the glass itself gained, where undoing the defect shows a gain. If the Pb held all the change, its formal valence would be the charge plus 4. An atom's spin or share is that in its Voronoi cell.", "charges_tried": ["+1", "0", "−1", "−2"], "site": "1 of 6", "place_angstrom": [4.95, 8.96, 0.35], "bonds_of_the_Si_that_was_there_in_r2scan": "N at 1.68, N at 1.72, N at 1.75, N at 1.76 Å", "the_host_cells_atoms_by_number_of_bonds_in_r2scan": {"N": {"2": 2, "3": 59, "4": 3}, "Si": {"4": 47, "5": 1}}, "structure_before_relaxing_made_from_the_r2scan_host": {"lattice_angstrom": [[10.575, -0.064, 0.261], [-0.064, 10.598, 0.263], [0.263, 0.264, 11.013]], "positions_angstrom": {"N1": [5.86, 10.84, 11.1], "N2": [1.04, 10.21, 10.11], "N3": [1.37, 6.85, 0.72], "N4": [6.43, 2.37, 1.78], "N5": [6.8, 9.66, 8.43], "N6": [8.39, 6.2, 10.45], "N7": [9.11, 1.7, 3.11], "N8": [3.41, 5.21, 10.64], "N9": [2.42, 2.71, 6.55], "N10": [6.67, 8.37, 11.04], "N11": [2.14, 8.82, 8.37], "N12": [4.31, 4.57, 7.54], "N13": [10.57, 7.93, 3.21], "N14": [2.46, 6.14, 8.75], "N15": [5.8, 4.85, 0.33], "N16": [7.61, 4.13, 3.67], "N17": [10.26, 10.36, 1.89], "N18": [6.0, 1.8, 7.98], "N19": [4.03, 0.7, 6.29], "N20": [7.78, 2.88, 6.27], "N21": [1.61, 2.52, 3.01], "N22": [7.38, 2.46, 10.07], "N23": [0.66, 5.0, 5.82], "N24": [8.38, 9.47, 3.97], "N25": [6.26, 0.21, 5.34], "N26": [8.85, 6.24, 7.53], "N27": [10.48, 2.3, 5.57], "N28": [8.78, 1.52, 8.12], "N29": [8.35, 6.68, 4.36], "N30": [3.2, 0.76, 8.81], "N31": [2.04, 1.33, 0.42], "N32": [7.31, 10.53, 1.84], "N33": [10.16, 8.44, 5.83], "N34": [1.06, 0.19, 6.83], "N35": [1.49, 5.61, 3.24], "N36": [4.04, 6.52, 1.69], "N37": [0.43, 5.0, 10.42], "N38": [5.37, 7.15, 4.33], "N39": [10.44, 2.09, 10.45], "N40": [3.53, 3.65, 1.97], "N41": [6.86, 6.54, 2.11], "N42": [10.54, 3.8, 8.13], "N43": [7.3, 8.27, 6.18], "N44": [0.49, 6.99, 7.58], "N45": [6.46, 5.39, 5.93], "N46": [9.54, 5.72, 2.01], "N47": [3.12, 4.54, 4.73], "N48": [3.68, 8.89, 10.78], "N49": [2.29, 3.32, 9.22], "N50": [8.63, 10.54, 10.34], "N51": [7.07, 4.43, 8.45], "N52": [9.64, 9.11, 8.41], "N53": [4.94, 8.86, 2.1], "N54": [4.69, 2.59, 10.42], "N55": [8.99, 0.14, 5.95], "N56": [4.15, 0.78, 2.23], "N57": [5.3, 2.98, 5.49], "N58": [2.66, 7.0, 5.89], "N59": [3.76, 9.32, 4.57], "N60": [6.28, 6.78, 8.38], "N61": [2.3, 9.06, 2.24], "N62": [4.75, 8.52, 6.75], "N63": [8.3, 3.71, 0.99], "N64": [0.56, 10.64, 4.13], "Si65": [5.8, 1.62, 9.67], "Si66": [0.72, 9.53, 2.73], "Si67": [7.63, 9.87, 5.49], "Si68": [2.42, 4.09, 3.21], "Si69": [3.72, 9.75, 2.94], "Si70": [2.12, 7.3, 7.59], "Si71": [2.7, 9.78, 9.67], "Si72": [0.77, 0.85, 11.01], "Si73": [4.17, 4.9, 0.93], "Si74": [7.39, 2.81, 8.03], "Si75": [10.58, 10.13, 5.98], "Si76": [6.89, 6.89, 5.23], "Si77": [8.92, 1.62, 9.87], "Si78": [9.34, 8.07, 4.35], "Si79": [0.84, 3.38, 6.35], "Si80": [9.26, 5.02, 0.46], "Si81": [5.87, 5.29, 7.54], "Si82": [10.4, 5.42, 7.49], "Si83": [5.35, 7.23, 2.63], "Si84": [7.79, 5.95, 8.82], "Si85": [7.97, 2.89, 2.5], "Si86": [0.63, 3.56, 9.45], "Si87": [6.81, 3.87, 5.22], "Si88": [6.26, 8.34, 7.6], "Si89": [1.91, 5.74, 4.95], "Si90": [9.7, 7.76, 7.34], "Si91": [5.56, 1.5, 6.33], "Si92": [8.32, 10.19, 8.65], "Si93": [6.71, 3.36, 0.37], "Si94": [8.81, 0.06, 2.5], "Si95": [3.34, 4.7, 8.97], "Si96": [7.46, 9.94, 11.36], "Si97": [8.1, 5.7, 3.0], "Si98": [3.16, 2.06, 9.98], "Si99": [0.45, 6.52, 2.19], "Si100": [6.74, 6.39, 0.4], "Si101": [1.89, 6.0, 10.43], "Si102": [9.05, 1.78, 6.37], "Si103": [2.88, 2.01, 1.82], "Si104": [3.81, 3.69, 6.05], "Si105": [0.2, 1.76, 3.68], "Si106": [4.66, 10.0, 5.84], "Si107": [2.61, 1.06, 7.12], "Si108": [0.65, 9.73, 8.48], "Si109": [2.79, 7.73, 1.17], "Si110": [4.08, 7.78, 5.33], "Si111": [5.81, 0.81, 1.54], "Pb112": [4.95, 8.96, 0.35]}}, "gap_in_hse06_ev": 4.44, "gap_in_r2scan_ev": 3.48, "levels": [{"charges": "+1/0", "above_valence_edge_in_hse06_ev": 0.39, "below_conduction_edge_in_hse06_ev": 4.05, "above_valence_edge_in_r2scan_ev": -0.06, "notes_on_hse06": ["Here a carrier lies mainly on the film's atoms beyond the defect's first neighbours at charge +1, in a trap that the film has anyway or that the defect made."]}, {"charges": "0/−1", "above_valence_edge_in_hse06_ev": 1.29, "below_conduction_edge_in_hse06_ev": 3.15, "above_valence_edge_in_r2scan_ev": 0.57}, {"charges": "−1/−2", "above_valence_edge_in_hse06_ev": 1.78, "below_conduction_edge_in_hse06_ev": 2.66, "above_valence_edge_in_r2scan_ev": 1.16}], "vertical_levels": [{"from_charge": "0", "to_charge": "−1", "above_valence_edge_in_hse06_ev": 2.31, "below_conduction_edge_in_hse06_ev": 2.12}, {"from_charge": "−1", "to_charge": "0", "above_valence_edge_in_hse06_ev": 0.43, "below_conduction_edge_in_hse06_ev": 4.01}, {"from_charge": "−1", "to_charge": "−2", "above_valence_edge_in_hse06_ev": 2.6, "below_conduction_edge_in_hse06_ev": 1.84}, {"from_charge": "−2", "to_charge": "−1", "above_valence_edge_in_hse06_ev": 1.07, "below_conduction_edge_in_hse06_ev": 3.36}], "u_by_charge_in_hse06_ev": {"−1": 0.48}, "states_in_hse06": [{"charge": "+1", "unpaired_electrons": 1, "carriers": "some trapped elsewhere in the film", "lowest_of_the_charges_tried_at_fermi_levels": "below 0.39 eV", "formation_energy_in_r2scan_ev": 6.03, "correction_included_in_hse06_ev": 0.39, "bonds_of_the_added_Pb": "N at 2.02, N at 2.07, N at 2.17, N at 2.23 Å", "atoms_with_most_spin": [{"atom": "N8", "spin": 0.48, "from_the_added_atom_angstrom": 4.3, "bonds": "Si at 1.73, Si at 1.76, Si at 1.77 Å"}, {"atom": "N14", "spin": 0.36, "from_the_added_atom_angstrom": 4.2, "bonds": "Si at 1.75, Si at 1.77, Si at 1.77 Å"}], "other_minima": [{"uncorrected_energy_over_this_in_hse06_ev": 0.09, "unpaired_electrons": 1}], "unpaired_electrons_tried_in_either_method": [1], "starts": {"HSE06": 3, "r²SCAN": 14}, "largest_force_ev_per_angstrom": 0.008, "relaxed_positions_of_atoms_that_moved_over_0.15_angstrom": {"N4": [6.44, 2.22, 1.77], "N10": [6.94, 8.32, 11.09], "N36": [4.17, 6.72, 1.62], "N40": [3.46, 3.76, 1.89], "N48": [3.49, 8.9, 10.68], "N53": [5.19, 9.21, 2.31], "N54": [4.66, 2.72, 10.3], "Si71": [2.54, 9.83, 9.65], "Si73": [4.24, 5.04, 0.99], "Si83": [5.49, 7.52, 2.57], "Si88": [6.29, 8.25, 7.41], "Si111": [5.76, 0.52, 1.59], "Pb112": [5.11, 8.81, -1.05]}}, {"charge": "0", "unpaired_electrons": 0, "lowest_of_the_charges_tried_at_fermi_levels": "above 0.39 eV and below 1.29 eV", "formation_energy_in_r2scan_ev": 5.97, "bonds_of_the_added_Pb": "N at 2.02, N at 2.07, N at 2.18, N at 2.23 Å", "other_minima": [{"uncorrected_energy_over_this_in_hse06_ev": 0.57, "unpaired_electrons": 2, "carriers": "some trapped elsewhere in the film"}], "unpaired_electrons_tried_in_either_method": [0, 2], "starts": {"HSE06": 2, "r²SCAN": 14}, "largest_force_ev_per_angstrom": 0.009, "relaxed_positions_of_atoms_that_moved_over_0.15_angstrom": {"N4": [6.45, 2.2, 1.78], "N10": [6.96, 8.29, 11.1], "N36": [4.17, 6.7, 1.64], "N48": [3.48, 8.9, 10.69], "N53": [5.19, 9.18, 2.32], "Si71": [2.53, 9.82, 9.64], "Si83": [5.48, 7.49, 2.58], "Si88": [6.29, 8.26, 7.43], "Si111": [5.77, 0.51, 1.59], "Pb112": [5.1, 8.75, -1.02]}}, {"charge": "−1", "unpaired_electrons": 1, "carriers": "on or beside the defect", "lowest_of_the_charges_tried_at_fermi_levels": "above 1.29 eV and below 1.78 eV", "formation_energy_in_r2scan_ev": 6.54, "correction_included_in_hse06_ev": 0.0, "bonds_of_the_added_Pb": "N at 2.14, N at 2.14, N at 2.35, N at 2.41 Å", "atoms_with_most_spin": [{"atom": "N48", "spin": 0.31, "from_the_added_atom_angstrom": 2.1, "bonds": "Si at 1.66, Si at 1.69, Pb at 2.14 Å"}, {"atom": "Pb112", "spin": 0.26}, {"atom": "N5", "spin": 0.16, "from_the_added_atom_angstrom": 2.4, "bonds": "Si at 1.66, Si at 1.66, Pb at 2.35 Å"}], "unpaired_electrons_tried_in_either_method": [1], "starts": {"HSE06": 1, "r²SCAN": 12}, "largest_force_ev_per_angstrom": 0.014, "relaxed_positions_of_atoms_that_moved_over_0.15_angstrom": {"N2": [0.89, 10.29, 10.05], "N4": [6.43, 2.17, 1.76], "N5": [6.84, 9.6, 8.3], "N10": [6.89, 8.27, 11.07], "N36": [4.14, 6.71, 1.65], "N48": [3.38, 9.09, 10.91], "N53": [5.18, 9.2, 2.35], "Si71": [2.52, 9.86, 9.71], "Si83": [5.47, 7.5, 2.56], "Si88": [6.34, 8.28, 7.42], "Si111": [5.74, 0.46, 1.55], "Pb112": [4.97, 8.6, -1.16]}}, {"charge": "−2", "unpaired_electrons": 0, "carriers": "on or beside the defect", "lowest_of_the_charges_tried_at_fermi_levels": "above 1.78 eV", "formation_energy_in_r2scan_ev": 7.69, "correction_included_in_hse06_ev": 0.39, "bonds_of_the_added_Pb": "N at 2.21, N at 2.23, N at 2.54, Si at 2.69 Å", "unpaired_electrons_tried_in_either_method": [0, 2], "starts": {"HSE06": 1, "r²SCAN": 18}, "largest_force_ev_per_angstrom": 0.022, "relaxed_positions_of_atoms_that_moved_over_0.15_angstrom": {"N2": [0.86, 10.32, 10.04], "N4": [6.42, 2.17, 1.76], "N5": [6.87, 9.61, 8.29], "N10": [6.84, 8.26, 11.07], "N32": [7.4, 10.45, 1.74], "N36": [4.12, 6.73, 1.65], "N48": [3.32, 9.18, 11.0], "N53": [5.17, 9.22, 2.37], "N61": [2.31, 8.99, 2.46], "Si71": [2.51, 9.88, 9.78], "Si83": [5.46, 7.51, 2.54], "Si88": [6.36, 8.29, 7.44], "Si96": [7.32, 9.88, 11.3], "Si111": [5.72, 0.45, 1.53], "Pb112": [4.81, 8.35, -1.24]}}]}